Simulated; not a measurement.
{"property": "core-level binding energies and their shifts (XPS)", "surface": "bare amorphous InGaZnO₄", "species": "SiH2Cl2 (dichlorosilane), adsorbed whole. Its Si is bonded to 1 O of the surface; 1 of its Cl is bonded to 1 Zn of the surface.", "structure_from": "r²SCAN+rVV10 in our DFT code relaxed it, after a search with a learned potential. It's the lowest structure found in which the adsorbate stays whole, but the search also met a lower product of a reaction. In that functional it lies at -1.21 eV from the clean slab and the free adsorbate.", "series": ["Core levels after adsorption of the chlorosilanes on bare amorphous InGaZnO₄, changing the number of Cl"], "slab": "The slab was cut from a glass that the learned potential PET-MAD-S 1.6 quenched from the melt, and that r²SCAN+rVV10 relaxed to zero stress. Its lower part is held, and carries three split water molecules. That potential placed the water, and annealed the slab, and r²SCAN+rVV10 then chose among several forms. Here its cell has 51 O, 12 Zn, 12 In, 12 Ga, 8 H, Si and 2 Cl in all, on 1.16 nm², which makes 0.86 of the added species per nm². This is one patch of 1.2 nm² of one glass, whose sites differ from each other and from other patches'.", "definition": "A binding energy is the energy that takes one electron out of that atom's core shell, with the other electrons relaxed and the nuclei held, as in the main line of an X-ray photoelectron spectrum (XPS). It counts from the clean face's vacuum level, with the substrate's own lines held where they are on the clean face, as spectra are aligned in practice. A measured spectrum counts from the sample's Fermi level, and so lies several eV lower, so it's the distances between the lines here, the substrate's included, that compare with one. A shift is this line less the other, so that a positive one is a higher binding energy. Its initial-state part is the change in the depth of the shell's Kohn–Sham level without a hole, and its final-state part is the rest, which is negative where the hole is better screened. Satellites, multiplets and vibrations are left out.", "method": "Plane-wave PAW DFT in VASP 6.6.1, in r²SCAN, HSE06 and PBEsol, all on that one structure, with a cutoff of 450 eV, real-space projectors, Gaussian smearing of 0.05 eV, the Γ point, and the Coulomb kernel cut off across the vacuum. The PAW files are O, Zn, In_d, Ga_d, H, Si_GW and Cl_GW. Each energy is the difference of two self-consistent total energies, with and without the hole (ΔSCF). The hole is spherical and has no spin, and the rest of the core is frozen. The runs have no spin. The electron leaves the slab. Our own classical correction turns the thin slab, with a hole in every cell, into a thick solid with one hole. It treats the hole as a charge in a layered dielectric (after Komsa and Pasquarello, Phys. Rev. Lett. 110, 095505, 2013), whose permittivity is the slab's own answer to a field in r²SCAN. With a hole the bands' fillings are held, with few or no empty bands, so VASP's warnings of too few bands and of their order are expected. The energy is minimised until a step gains under 3 meV, or for at most 16 steps (twice, if those still gain over 30), in PBEsol from the ground state's orbitals, and then in each other functional from the last one's. That aims at the state which grows out of the ground state, though where the hole pulls an empty level down, electrons can drift into it. Charges are Bader's, from critic2, and count the hole's own. They're only a rough guide to a shift, since a hole makes its atom's basin swell, and the border between two atoms of one element moves easily. So a species' gain of Bader electrons overstates what the hole draws from the slab, most of all where its atom is bonded to the surface. A bond here is a distance within about 0.4 Å of the sum of two covalent radii.", "scale": "The calculation gives only differences, so each functional is made to match one measured line of each element, which no shift depends on: Si 2p3/2 at 107.1 eV in SiH4 gas (our estimate from the 107.3 eV that Ozaki et al., 2016 give for Si 2p, which we take for the doublet's centre); Cl 2p3/2 at 207.39 eV in HCl gas (as given by Beach, 1985); Zn 2p3/2 at 1021.8 eV from the Fermi level in zinc (as given by the X-Ray Data Booklet), with HSE06 made to match r²SCAN on ZnMe2 gas instead; O 1s at 539.9 eV in H2O gas (as given by Ozaki et al., 2016); Ga 2p3/2 at 1116.4 eV from the Fermi level in gallium (as given by the X-Ray Data Booklet), with HSE06 made to match r²SCAN on GaMe3 gas instead; In 3d5/2 at 443.9 eV from the Fermi level in indium (as given by the X-Ray Data Booklet), with HSE06 made to match r²SCAN on InMe3 gas instead. ", "known_errors": "Our lab check was on OH, water and small molecules on oxides, half of them on TiO₂. r²SCAN missed 14 measured shifts between two lines of one element in one sample by 0.30 eV on average, or 11% of their mean size (HSE06 by 0.31 eV and PBEsol by 0.29 eV), and by 1.1 at most, and had the right sign in 14 of the 14 of 0.2 eV or more. It missed 4 distances between lines of unlike elements by 0.34 eV on average, or 0.16% (HSE06 by 0.26 eV and PBEsol by 0.53 eV), and by 0.5 at most. That met our own marks. It had no case like this one, with such a species on this sort of substrate, so these values' errors may be larger. The scale of Zn, Ga and In is set in a metallic crystal, and carries over to other materials less well. On such scales r²SCAN's binding energies of gases were off from measurements by -0.1 to +0.1 eV for Sn, -1.2 to -0.3 eV for Ti, -1.1 to -0.3 eV for Cr, +0.3 to +0.4 eV for Fe and +0.2 to +0.9 eV for Co (at most 0.3%), and no other element was tested. A distance between such a line and another element's has that error too, and shifts between like compounds should be surer. On the molecules by which we chose the PAW files, r²SCAN's shifts differed on average from those of all-electron PySCF, whose whole core relaxes, by 0.18 eV for Si (7%; 6 molecules; 0.11 eV in the final-state part alone), 0.09 eV for Cl (3%; 7 molecules; 0.03 eV in the final-state part alone), 0.14 eV for Zn (6%; 3 molecules; 0.29 eV in the final-state part alone), 0.03 eV for O (2%; 8 molecules; 0.05 eV in the final-state part alone), 0.04 eV for Ga (2%; 4 molecules; 0.29 eV in the final-state part alone) and 0.04 eV for In (2%; 3 molecules; 0.08 eV in the final-state part alone). In tests on a few insulators and semiconductors, a line moved by 0.03 eV on average and 0.16 at most with the holes twice as far apart, at the same coverage (21 holes, in PBEsol); by 0.03 eV on average and 0.10 at most with a thicker slab (9 holes, in PBEsol); by 0.01 eV on average and 0.08 at most with a finer k-mesh (15 holes, in PBEsol); by 0.03 eV on average and 0.13 at most with a cutoff of 600 eV and exact projectors (9 holes, in r²SCAN). Between our thin slabs of one compound, the distance of the substrate's own lines from each other varies by up to about 0.4 eV (0.7 in SrTiO₃). No shift of a surface species from a free molecule was checked against measurements, and such a one also has the error of the face's vacuum level. The lines are for this coverage, and include the field of the species in the other cells. In three PBEsol tests outside metals, a quarter of the coverage moved a line by 0.14 to 0.37 eV, or 14 to 27% of the species' change to the vacuum level. A line also depends on its structure: bonds 0.02 Å shorter moved one molecule's Hf 4f by 0.22 eV.", "substrate": {"about": "Its own lines are of a hole on one atom near the clean slab's middle, which is only 5 Å under its outermost atoms, moved by their initial-state shifts to the mean of that element's atoms there.", "binding_energy_eV": {"In 3d5/2": {"r²SCAN": 450.38, "HSE06": 450.5, "PBEsol": 450.19}, "Ga 2p3/2": {"r²SCAN": 1123.01, "HSE06": 1123.15, "PBEsol": 1122.76}, "Zn 2p3/2": {"r²SCAN": 1027.16, "HSE06": 1027.3, "PBEsol": 1027.0}, "O 1s": {"r²SCAN": 536.04, "HSE06": 536.05, "PBEsol": 536.09}}, "standard_deviation_of_those_atoms'_levels_in_r²SCAN_eV": {"In": 0.25, "Ga": 0.2, "Zn": 0.23, "O": 0.27}, "electronic_permittivity_in_the_slab's_middle_in_r²SCAN": 4.2, "change_of_the_vacuum_level_from_the_clean_face's_in_r²SCAN_eV": 0.6}, "lines": [{"line": "Si 2p3/2", "atom": "Si1", "which_is": "Si in SiH2Cl2, bonded to 2 H and 2 Cl, and to O of the surface", "atoms_like_it_with_itself": 1, "bond_lengths_ang": {"H": [1.48, 1.48], "Cl": [2.13, 2.29], "surface O": [1.84]}, "height_over_the_clean_face's_outermost_heavy_atom_ang": 1.3, "binding_energy_eV": {"r²SCAN": 107.69, "HSE06": 107.82, "PBEsol": 107.5}, "shifts": [{"from": "free SiH2Cl2's Si bonded to 2 H and 2 Cl", "eV": {"r²SCAN": -1.15, "HSE06": -1.06, "PBEsol": -1.24}, "initial-state_part_in_r²SCAN_eV": 0.18, "final-state_part_in_r²SCAN_eV": -1.33}], "in_r²SCAN": {"bader_charge_without_and_with_the_hole_e": [2.79, 2.05], "species'_gain_of_bader_electrons_with_the_hole": 0.27, "correction_for_the_hole's_images_already_included_eV": 3.09}}, {"line": "Cl 2p3/2", "atom": "Cl2", "which_is": "Cl in SiH2Cl2, bonded to Si, and to Zn of the surface", "atoms_like_it_with_itself": 1, "bond_lengths_ang": {"Si": [2.29], "surface Zn": [2.34]}, "height_over_the_clean_face's_outermost_heavy_atom_ang": 0.5, "binding_energy_eV": {"r²SCAN": 205.44, "HSE06": 205.47, "PBEsol": 205.35}, "shifts": [{"from": "free SiH2Cl2's Cl bonded to Si", "eV": {"r²SCAN": -1.02, "HSE06": -0.97, "PBEsol": -1.1}, "initial-state_part_in_r²SCAN_eV": 0.7, "final-state_part_in_r²SCAN_eV": -1.72}], "in_r²SCAN": {"bader_charge_without_and_with_the_hole_e": [-0.69, 0.0], "species'_gain_of_bader_electrons_with_the_hole": 0.21, "correction_for_the_hole's_images_already_included_eV": 2.95}}, {"line": "Cl 2p3/2", "atom": "Cl3", "which_is": "Cl in SiH2Cl2, bonded to Si", "atoms_like_it_with_itself": 1, "bond_lengths_ang": {"Si": [2.13]}, "height_over_the_clean_face's_outermost_heavy_atom_ang": 3.2, "binding_energy_eV": {"r²SCAN": 203.93, "HSE06": 203.95, "PBEsol": 203.95}, "shifts": [{"from": "free SiH2Cl2's Cl bonded to Si", "eV": {"r²SCAN": -2.52, "HSE06": -2.49, "PBEsol": -2.51}, "initial-state_part_in_r²SCAN_eV": -1.29, "final-state_part_in_r²SCAN_eV": -1.23}], "in_r²SCAN": {"bader_charge_without_and_with_the_hole_e": [-0.76, 0.02], "species'_gain_of_bader_electrons_with_the_hole": 0.14, "correction_for_the_hole's_images_already_included_eV": 3.3}}, {"line": "Zn 2p3/2", "atom": "Zn4", "which_is": "surface Zn bonded to 3 O, and to Cl of the species", "atoms_like_it_with_itself": 1, "bond_lengths_ang": {"O": [1.89, 1.96, 2.04], "species Cl": [2.34]}, "height_over_the_clean_face's_outermost_heavy_atom_ang": -1.6, "binding_energy_eV": {"r²SCAN": 1027.58, "HSE06": 1027.72, "PBEsol": 1027.42}, "shifts": [{"from": "the substrate's own line", "eV": {"r²SCAN": 0.42, "HSE06": 0.43, "PBEsol": 0.42}, "initial-state_part_in_r²SCAN_eV": 0.36, "final-state_part_in_r²SCAN_eV": 0.06}], "in_r²SCAN": {"bader_charge_without_and_with_the_hole_e": [1.28, 1.85], "correction_for_the_hole's_images_already_included_eV": 2.71}}, {"line": "O 1s", "atom": "O5", "which_is": "surface O bonded to 2 Ga, and to Si of the species", "atoms_like_it_with_itself": 1, "bond_lengths_ang": {"Ga": [1.89, 1.9], "species Si": [1.84]}, "height_over_the_clean_face's_outermost_heavy_atom_ang": -0.4, "binding_energy_eV": {"r²SCAN": 537.24, "HSE06": 537.27, "PBEsol": 537.28}, "shifts": [{"from": "the substrate's own line", "eV": {"r²SCAN": 1.2, "HSE06": 1.22, "PBEsol": 1.2}, "initial-state_part_in_r²SCAN_eV": 0.82, "final-state_part_in_r²SCAN_eV": 0.38}], "in_r²SCAN": {"bader_charge_without_and_with_the_hole_e": [-1.37, -0.85], "correction_for_the_hole's_images_already_included_eV": 2.83}}], "agreement_of_the_functionals": {"shifts_whose_sign_they_agree_on": 5, "shifts_whose_sign_they_disagree_on": 0, "their_mean_span": "0.08 eV, or 6% of the shifts' mean size"}, "clean_face's_top_atoms'_binding_energies_in_r²SCAN_eV": ["Zn bonded to 3 O, 3.0 Å deep: 1027.48", "Zn bonded to 3 O, 1.9 Å deep: 1028.13", "O bonded to Ga and In, 0.0 Å deep: 535.19", "O bonded to 2 Ga and Zn, 3.1 Å deep: 536.43", "O bonded to Zn and 2 Ga, 0.9 Å deep: 537.14", "O bonded to Ga, Zn and In, 2.0 Å deep: 536.06", "O bonded to Ga, Zn and In, 2.1 Å deep: 536.50", "O bonded to 3 Ga, 2.8 Å deep: 535.98", "O bonded to 3 Ga, 1.5 Å deep: 537.15", "O bonded to 2 Ga, 0.4 Å deep: 535.70"], "structure": {"about": "In Å, with z along the outward normal. The atoms with lines are numbered, and the rest of the species and the slab's nearest atoms follow.", "cell_ang": [[10.829, 0.0, 0.0], [0.318, 10.751, 0.0], [0.0, 0.0, 25.0]], "atoms": ["Si1 0.00 0.00 0.00", "Cl2 1.83 1.13 -0.79", "Cl3 0.27 0.91 1.91", "Zn4 1.63 2.12 -2.90", "O5 -0.23 -0.77 -1.66", "H 0.37 -1.34 0.49", "H -1.25 0.75 -0.28", "O 1.96 3.94 -3.27", "Ga 0.92 -1.95 -2.59", "Ga -0.70 0.21 -3.21", "O -0.23 1.93 -3.47", "O 2.94 0.85 -3.81", "O 0.56 -0.95 -4.07", "O 2.72 -1.90 -2.16", "Ga 2.47 0.54 -5.58", "In 3.23 4.03 -5.00", "O -1.97 -0.38 -4.39", "Zn 3.89 -0.62 -2.78", "O 2.55 2.32 -6.13", "Ga 0.86 5.39 -3.60", "Zn 4.97 1.68 -3.64", "O 1.44 6.96 -2.79", "In -1.00 3.22 -4.99", "O 4.80 3.52 -3.64"]}, "run_times": ["the ground state of a slab in VASP, in PBEsol and then r²SCAN and then HSE06, with its answer to a field (98 atoms): 2,054 s on 16 vCPUs (AMD EPYC).", "a core hole of a slab in VASP, in PBEsol and then r²SCAN and then HSE06, 5 runs (98 atoms): 889 to 1,682 s each on 16 vCPUs (AMD EPYC, Intel Xeon)."]}